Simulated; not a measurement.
{"formula": "SrNp2N4", "space_group": "Cmcm", "property": "orbital make-up of the electronic states", "method": {"name": "r²SCAN, with Löwdin's projections of the states", "program": "our DFT code", "known_error": "In our tests on 61 crystals, our DFT code and VASP agreed within 0.05 eV on a centre and 1 point on a share nine times in ten, but another choice of orbitals often changes a share by 10 to 60% of itself, and typically moves a centre by 0.1 eV, or by 0.3 for an early metal's d and 0.7 for a metal's p."}, "notes": ["Our DFT code projects the states on free atoms' orbitals, made orthogonal by Löwdin's method, and our own script averages over energy, so counts and shares are approximate.", "A shell's centre is the mean energy of the middle 80% of its filled states, over all its element's atoms, and its marks are the means around their 10% and 90% points. Its count includes its share of the bonds, so a formally empty shell has one too.", "What a shell has below the lowest energy that is counted, as in the 2s bands of N, O and F, is left out, so its count can be short.", "Energies are from the valence-band top, and states are counted down to −12 eV. A shell may have gaps between its marks, so its centre is a mean and needn't be a level. Weight in a distant band can pull a mark far out, and the centre too.", "In reality the 5f states of Np are much changed by spin–orbit coupling and by correlation, which are left out, so their figures are only a rough guide.", "The shares of the highest filled and the lowest empty state are means over any states that are degenerate with them. Those within 0.3 eV can differ, since a flatter band nearby can outweigh that state.", "The rest of the states lies in shells that aren't named, such as most elements' outer s, or in no orbital, as between the atoms. Most metals' empty p shells aren't projected on, so their neighbours' counts and shares take in part of that weight.", "The empty d shell of Sr is projected on for the shares, and not for the counts.", "The d shells of Sr and Np are wide enough to take in part of the neighbours' states, so their weight in the filled states can be too high.", "The remaining notes are on the crystal's structure and ground state.", "A partly filled 5f shell has several states in r²SCAN, and a calculation can end in one that is up to 0.1 eV per atom above the lowest, with another gap and another ranking of the magnetic orders.", "The ground state's moments on neptunium are the spins alone, without the orbital moments that spin–orbit coupling brings. The real moments on neptunium, and their order, may be quite different, or they may vanish.", "r²SCAN puts the filled 5f levels of neptunium too high and the empty ones too low, so the real gap may be much wider than r²SCAN's.", "The ground state's two gaps alone don't show whether spin–orbit coupling has inverted the bands.", "With spin–orbit coupling a gap in r²SCAN is usually too narrow, unless the bands are inverted, so it needn't be nearer the real one than the gap without.", "r²SCAN can choose the wrong magnetic order, or give one to a crystal that really has none."], "values": {"filled_shells": {"Np 6d": {"electrons_per_atom": 1.8, "centre_eV": -3.23, "lower_mark_eV": -4.4, "upper_mark_eV": -1.6}, "Np 5f": {"electrons_per_atom": 3.8, "centre_eV": -1.2, "lower_mark_eV": -2.9, "upper_mark_eV": -0.1}, "N 2p": {"electrons_per_atom": 3.8, "centre_eV": -2.59, "lower_mark_eV": -4.0, "upper_mark_eV": -1.2}}, "shares_within_0.3_eV_of_the_valence_band_top_percent": {"Np 5f": 85, "N 2p": 10, "Np 6d": 3, "Sr 4d": 1, "the rest": 1}, "shares_within_0.3_eV_of_the_conduction_band_bottom_percent": {"Np 5f": 78, "Np 6d": 12, "N 2p": 5, "Sr 4d": 3, "the rest": 2}, "shares_of_the_highest_filled_state_percent": {"Np 5f": 90, "N 2p": 7, "Np 6d": 2}, "shares_of_the_lowest_empty_state_percent": {"Np 5f": 75, "Sr 4d": 7, "N 2p": 7, "Np 6d": 4, "the rest": 6}}, "structure": {"cell": {"a": 3.51, "b": 11.569, "c": 10.614}, "sites": [["Sr", "4c", 0, 0.1009, 0.25], ["Np", "8f", 0, 0.3652, 0.0674], ["N", "4a", 0, 0, 0], ["N", "4c", 0, 0.4346, 0.25], ["N", "8f", 0, 0.2742, 0.5957]], "relaxed_in": "r²SCAN", "starting_structure": "a calculated one from the Open Quantum Materials Database"}, "ground_state": {"method": "r²SCAN", "program": "our DFT code", "energy_above_hull_meV_per_atom": 0, "magnetic_order": "antiferromagnetic"}, "run_times": {"this_property": ["Our DFT code, r²SCAN single point with density of states, 2 runs (28 atoms, 72 k-points, 480-point k-mesh for the density of states, spin-polarised): 3.5 to 4.0 min each on 16 vCPUs (Intel Xeon).", "Of these, the runs added for the analysis of the shells (methods run: r²SCAN) used 55 vCPU-minutes.", "Of these, the runs added for the analysis of the band edges (methods run: r²SCAN) used 65 vCPU-minutes.", "A calculation may also rest on runs that weren't added for it."]}}